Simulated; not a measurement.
{"formula": "BiCuF6", "space_group": "C2/m", "property": "relaxed structure and formation energy", "method": {"name": "r²SCAN+U+rVV10 (U = 3 eV on Cu)", "program": "dft", "known_error": "On oxides, oxysalts and halides of mono- and divalent Cu in our tests, each left out of the fit of its elements' energies, it missed measured formation enthalpies by 0.02 eV per atom on average. Its competing phases and elements may have used any of our builds. Put on one zero, their energies agreed within 0.13 meV per atom in nine of ten, but about one magnetic run in fifty ended in another state."}, "notes": ["A learned potential took the relaxation's first steps, and DFT finished it. No distortion of lower symmetry was looked for, except any that an order of spins or orbitals brings, so the crystal may be unstable against one.", "The values with spin–orbit coupling rest on a further run, with no atom moved and the spins started along c. All the others leave it out. In our tests on four compounds of Pb, formation energies lay 0.12 eV per atom below measured enthalpies on average without the coupling, and 0.03 below with it.", "The hull is built from a list of measured and predicted phases of these elements, in the same method. Most of those were relaxed by a learned potential and then loosely by DFT, which in a few left the potential's cell as it was.", "The energies of the metals with a U, and of O₂, F₂ and Cl₂, each have a shift that is fitted to measured formation enthalpies.", "A label such as F1 counts that element's sites, in the structure's order.", "The formation energy is relative to rhombohedral Bi, Cu's fitted energy and F₂'s fitted energy.", "Its gap is called direct or indirect in the zone of the magnetic cell, which is twice as large as the crystal's primitive cell and folds its bands.", "In our tests on five chlorides and bromides, the gap in r²SCAN with a U was up to 1.5 eV too narrow. We have tested no fluoride, whose gap may be several eV too narrow.", "r²SCAN+U+rVV10 can choose the wrong magnetic order, or give one to a crystal that really has none.", "Where Cu is beyond divalent, the gap and the moments can be false: r²SCAN with a U gave both to LaCuO₃, whose films are paramagnetic metals (Wang et al., arXiv:2504.07369, 2025)."], "values": {"formation_energy_eV_per_atom": -2.04, "energy_above_hull_meV_per_atom": 75, "band_gap_eV": 1.75, "gap_is_direct": false, "least_direct_gap_eV": 1.82, "density_g_per_cm3": 6.56, "volume_Å3_per_atom": 12.24, "magnetic_order": "antiferromagnetic", "kind_of_order_is_decided_in_this_method": true, "net_moment_μB_per_formula_unit": 0.0, "formation_energy_with_spin_orbit_eV_per_atom": -1.964, "band_gap_with_spin_orbit_eV": 1.69, "dimensions_of_bonding": 2, "is_polar": false, "nearest_neighbours_Å": {"Cu–F": 1.86, "Bi–F": 2.24}, "neighbours": {"Bi": "10 F (2 at 2.24, 4 at 2.38 and 4 at 2.91 Å) [2 more F at 3.12 Å]", "Cu": "6 F (2 at 1.86 and 4 at 1.89 Å) [CuF₆ octahedron, angles 83 to 97°]", "F1": "1 Cu at 1.86 Å and 1 Bi at 2.24 Å (Cu–F–Bi 154°)", "F2": "1 Cu at 1.89 Å and 2 Bi at 2.38 and 2.91 Å"}, "shortest_distances_of_other_pairs_Å": {"Bi–Cu": 3.31}, "lowest_mixture_of_other_formulas": [{"formula": "BiF3", "space_group": "Pnma", "share_of_atoms": 0.5, "formation_energy_eV_per_atom": -2.649, "structure_is_from": "the Materials Project"}, {"formula": "CuF3", "space_group": "R-3c", "share_of_atoms": 0.5, "formation_energy_eV_per_atom": -1.582, "structure_is_from": "our own calculations"}], "energy_above_that_mixture_meV_per_atom": 75}, "structure": {"cell": {"a": 5.544, "b": 7.483, "c": 4.807, "beta": 100.93}, "sites": [["Bi", "2a", 0, 0, 0], ["Cu", "2d", 0, 0.5, 0.5], ["F", "4i", 0.2143, 0, 0.648], ["F", "8j", 0.1541, 0.3328, 0.7722]], "relaxed_in": "r²SCAN+U+rVV10 (U = 3 eV on Cu)", "before_relaxation": {"source": "a calculated one from the Alexandria database", "space_group": "C2/m", "cell": {"a": 5.443, "b": 8.514, "c": 5.202, "beta": 102.58}, "sites": [["Bi", "2a", 0, 0, 0], ["Cu", "2d", 0, 0.5, 0.5], ["F", "4i", 0.2402, 0, 0.7064], ["F", "8j", 0.1952, 0.3474, 0.7392]]}}, "notes_on_the_results": {"notes": ["Through its 10 F, Bi shares edges with 4 Bi and 2 Cu, and corners with 6 Cu. Through its 6 F, Cu shares edges with 2 Bi, and corners with 6 Bi.", "The strongest bonds, judged by their lengths, form layers, and the shortest contact between those is F–F at 2.56 Å.", "Another structure of this formula, one from OQMD in space group Fm-3m, lies 9 meV per atom above the crystal.", "Occupations of the d shells' natural orbitals, out of 1 for each spin, with U = 3 eV on Cu: Cu, majority 0.99 × 5 and minority 0.99 × 3, 0.43, 0.42."]}, "run_times": {"relaxation_and_ground_state": ["The learned potential PET-MAD, first guess at the structure, which DFT may not use (8 atoms): 16 s on 4 vCPUs (AMD EPYC).", "r²SCAN+U+rVV10 single point, 11 runs: from 7 s (8 atoms, 64 k-points, light settings) to 16 s (8 atoms, 192 k-points, spin-polarised, light settings) on 4 vCPUs (Intel Xeon), summing to 2.2 min.", "r²SCAN+U+rVV10 single point, 6 runs (spin-polarised, light settings): from 6 s (16 atoms, 32 k-points) to 13 s (16 atoms, 90 k-points) on 16 vCPUs, summing to 58 s.", "r²SCAN+U+rVV10 relaxation, 4 runs (spin-polarised): from 7 s (8 atoms, 432 k-points, 2 steps) to 20 s (8 atoms, 448 k-points, 2 steps) on 16 vCPUs, summing to 48 s.", "r²SCAN+U+rVV10 single point with band energies, 4 runs (16 atoms, spin-polarised): from 8 s (32 k-points, bands at 13 k-points) to 31 s (216 k-points, bands at 105 k-points) on 16 vCPUs (Intel Xeon), summing to 80 s.", "r²SCAN+U+rVV10+SOC single point with band energies (16 atoms, 32 k-points, bands at 13 k-points): 23 s on 16 vCPUs (Intel Xeon).", "Together these used 66 vCPU-minutes."]}}